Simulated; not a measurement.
{"formula": "FePt2O6", "space_group": "P-31m", "property": "phonon spectrum", "method": {"name": "harmonic phonons by finite displacements in r²SCAN", "program": "The DFT code for the forces and phonopy 4.13 for the interpolation, with our own scripts for the force constants and sums", "known_error": "In our tests on crystals that r²SCAN makes magnetic metals, the highest optical frequency at Γ, without any longitudinal shift, was typically 4% from the measured one and at worst 19% (12 crystals), but it gave a stable ferromagnet (hcp Co) a large imaginary mode in two programs."}, "notes": ["The force constants are from frozen waves at 4 distinct wavevectors, on a superlattice that is at least 10 Å across.", "In its magnetic state the force constants repeat in a cell 2 times the primitive one, in which modes are counted.", "The electrons are smeared by 0.15 eV, which weakens any anomaly that comes from the Fermi surface.", "The modes are counted in a larger cell than the crystal's primitive one, and each wave holds several of the crystal's own. So Γ, the zone's boundary and a wave that doubles the cell are here the larger cell's, and no frequency counts as the crystal's value at one of those.", "The sums over the modes are given whether or not the crystal survives to each temperature, and leave out anharmonicity, thermal expansion, the electrons' part and the spins' part.", "The forces are those of its calculated ferrimagnetic order at 0 K.", "The k-points can move a metal's low modes far: in our tests a denser mesh raised one by half in one metal, and made a large imaginary one real in another.", "An instability that the Fermi surface causes between the calculated wavevectors could be missed, as could a weak one to a uniform strain.", "The Debye temperature is that of a Debye spectrum with the same mean frequency, and can lie far from the usual one, which rests on the sound waves.", "Wavevectors q are in the reciprocal axes of the conventional cell.", "The values leave out spin–orbit coupling.", "The remaining notes are on the crystal's structure and ground state.", "Without a U, r²SCAN can turn an insulating oxide or halide with moments into a metal.", "r²SCAN can give a metal moments that are too large, or that the real one lacks, and can choose the wrong order."], "caution": "Some of these results are doubtful; see the notes after them.", "values": {"has_imaginary_modes": false, "highest_frequency_cm-1": 654, "dispersion_in_the_larger_cell_cm-1": {"(ζ, 0, 0)": {"ζ = 0": [0, 0, 0, 84, 84, 124, 164, 171, 171, 172, 176, 194, 206, 206, 226, 226, 228, 228, 273, 277, 277, 306, 306, 313, 313, 337, 352, 352, 369, 416, 515, 515, 521, 522, 526, 526, 539, 539, 551, 553, 553, 566, 580, 582, 582, 586, 586, 590, 598, 598, 603, 603, 641, 651], "ζ = 1/4*": [52, 61, 89, 99, 102, 107, 150, 156, 167, 172, 173, 179, 184, 188, 208, 217, 218, 222, 263, 271, 276, 298, 309, 321, 328, 335, 335, 353, 389, 405, 515, 516, 519, 523, 530, 533, 539, 548, 550, 556, 558, 566, 566, 573, 586, 589, 597, 598, 602, 602, 607, 607, 637, 646], "ζ = 1/2": [85, 93, 105, 106, 113, 133, 136, 143, 149, 155, 161, 169, 182, 184, 193, 195, 197, 217, 271, 276, 280, 291, 292, 308, 314, 338, 348, 355, 395, 404, 515, 516, 516, 519, 519, 529, 551, 553, 558, 559, 561, 572, 573, 580, 582, 590, 593, 599, 605, 605, 612, 615, 636, 637]}, "(ζ, ζ, 0)": {"ζ = 0": [0, 0, 0, 84, 84, 124, 164, 171, 171, 172, 176, 194, 206, 206, 226, 226, 228, 228, 273, 277, 277, 306, 306, 313, 313, 337, 352, 352, 369, 416, 515, 515, 521, 522, 526, 526, 539, 539, 551, 553, 553, 566, 580, 582, 582, 586, 586, 590, 598, 598, 603, 603, 641, 651], "ζ = 1/3*": [106, 106, 109, 111, 112, 112, 128, 128, 150, 150, 158, 165, 187, 187, 198, 202, 202, 212, 269, 292, 292, 296, 302, 302, 316, 316, 338, 338, 395, 414, 521, 521, 526, 528, 528, 528, 537, 537, 542, 546, 546, 552, 582, 591, 591, 593, 593, 593, 613, 613, 613, 613, 639, 646], "ζ = 1/2": [85, 93, 105, 106, 113, 133, 136, 143, 149, 155, 161, 169, 182, 184, 193, 195, 197, 217, 271, 276, 280, 291, 292, 308, 314, 338, 348, 355, 395, 404, 515, 516, 516, 519, 519, 529, 551, 553, 558, 559, 561, 572, 573, 580, 582, 590, 593, 599, 605, 605, 612, 615, 636, 637]}, "(0, 0, ζ)": {"ζ = 0": [0, 0, 0, 84, 84, 124, 164, 171, 171, 172, 176, 194, 206, 206, 226, 226, 228, 228, 273, 277, 277, 306, 306, 313, 313, 337, 352, 352, 369, 416, 515, 515, 521, 522, 526, 526, 539, 539, 551, 553, 553, 566, 580, 582, 582, 586, 586, 590, 598, 598, 603, 603, 641, 651], "ζ = 1/8*": [31, 31, 45, 77, 77, 113, 166, 171, 175, 175, 177, 194, 201, 201, 227, 227, 230, 230, 277, 277, 282, 294, 294, 325, 326, 326, 349, 349, 379, 410, 517, 517, 525, 526, 526, 526, 541, 541, 546, 552, 552, 560, 582, 582, 582, 585, 585, 590, 598, 598, 602, 602, 643, 651], "ζ = 1/4": [56, 56, 60, 60, 83, 84, 168, 169, 177, 182, 182, 193, 193, 194, 229, 229, 232, 232, 279, 279, 285, 285, 301, 306, 339, 339, 340, 340, 395, 398, 520, 520, 525, 525, 531, 534, 537, 544, 544, 550, 550, 553, 582, 582, 583, 585, 585, 589, 599, 599, 601, 601, 644, 651]}}, "density_of_states": {"bin_width_cm-1": 40, "percent_of_modes": [0, 2, 7, 7, 12, 5, 4, 7, 7, 2, 2, 0, 2, 18, 12, 10, 2]}, "mean_frequency_cm-1": 376, "mean_frequency_by_element_cm-1": {"Fe": 176, "Pt": 197, "O": 469}, "debye_temperature_of_the_mean_frequency_K": 721, "widest_gap_cm-1": 92, "branch_groups": [{"branches": 18, "range_cm-1": [0, 236], "kinetic_energy_percent": {"Pt": 54, "Fe": 33, "O": 13}}, {"branches": 10, "range_cm-1": [253, 355], "kinetic_energy_percent": {"O": 90}}, {"branches": 2, "range_cm-1": [369, 420], "kinetic_energy_percent": {"O": 97}}, {"branches": 22, "range_cm-1": [512, 615], "kinetic_energy_percent": {"O": 95}}, {"branches": 2, "range_cm-1": [624, 654], "kinetic_energy_percent": {"O": 96}}], "zero_point_energy_meV_per_atom": 69.9, "vibrational_free_energy_meV_per_atom": {"50 K": 70, "100 K": 68, "200 K": 60, "298 K": 45, "600 K": -37, "1000 K": -200}, "vibrational_entropy_J_per_K_mol_atoms": {"50 K": 1.1, "100 K": 4.2, "200 K": 11.5, "298 K": 18.1, "600 K": 32.9, "1000 K": 45.0}, "isochoric_heat_capacity_J_per_K_mol_atoms": {"50 K": 2.5, "100 K": 7.1, "200 K": 14.3, "298 K": 18.6, "600 K": 23.0, "1000 K": 24.2}, "isochoric_specific_heat_at_298_K_J_per_g_K": 0.309, "mean_on_site_force_constant_N_per_m": {"Fe": 107, "Pt": 663, "O": 227}, "rms_displacement_along_one_axis_at_298_K_Å": {"Fe": 0.075, "Pt": 0.053, "O": 0.073}, "rms_displacement_along_one_axis_at_0_K_Å": {"Fe": 0.043, "Pt": 0.025, "O": 0.052}, "rms_displacement_by_axis_at_298_K_Å": {"Fe": {"c": 0.076, "perpendicular to c": 0.074}, "Pt": {"c": 0.057, "perpendicular to c": 0.05}, "O": {"c": 0.076, "perpendicular to c": 0.072}}}, "structure": {"cell": {"a": 5.107, "c": 4.249}, "sites": [["Fe", "1a", 0, 0, 0], ["Pt", "2d", "1/3", "2/3", 0.5], ["O", "6k", 0.34, 0, 0.251]], "relaxed_in": "r²SCAN", "starting_structure": "a calculated one from the Alexandria database"}, "ground_state": {"method": "r²SCAN", "program": "dft", "energy_above_hull_meV_per_atom": 101, "magnetic_order": "ferrimagnetic"}, "notes_on_the_results": {"notes": ["At Γ the optical modes are at 84 (×2), 124, 164, 171 (×2), 172, 176, 194, 206 (×2), 226 (×2), 228 (×2), 273, 277 (×2), 306 (×2), 313 (×2), 337, 352 (×2), 369, 416, 515 (×2), 521, 522, 526 (×2), 539 (×2), 551, 553 (×2), 566, 580, 582 (×2), 586 (×2), 590, 598 (×2), 603 (×2), 641 and 651 cm⁻¹.", "On the zone's boundary, where a wave doubles the cell, the lowest mode at each point is 56 cm⁻¹ at q = (0, 0, 1/4), 85 cm⁻¹ at q = (1/2, 0, 0) and 91 cm⁻¹ at q = (1/2, 0, 1/4). The softest has 76% of its kinetic energy on Pt and 17% on O, and moves the atoms mostly perpendicular to c. Fe moves furthest.", "It's calculated as a metal, without LO–TO splitting, so if the real crystal has a gap, the top of each band of modes may be too low.", "The dispersion's lines are in the reciprocal axes of the conventional cell, and run from Γ up to the wave that doubles the cell in which modes are counted, so each point also has the modes that are folded onto it. A point with * is interpolated, which is least sure for the lowest branches, and can make a real mode imaginary.", "The remaining notes are on the crystal's structure and ground state.", "The Fe ions lie on a symmetry axis and, by a rough count from the net moment, may have their d level partly filled. Uniform strains that split it led to no clearly lower state, but no run started from a Jahn–Teller distortion that alternates from ion to ion. So r²SCAN could have missed a gap that needs such a distortion, or an order of the orbitals or charges.", "Spin–orbit coupling takes the ground state's density of states at the Fermi level from 0.43 to 0.65 per eV per atom. So large a change may come from a sharp peak, and is then unreliable."]}, "run_times": {"this_property": ["r²SCAN single point, 53 runs (spin-polarised): from 18 s (18 atoms, 384 k-points) to 3.8 min (36 atoms, 192 k-points) on 16 vCPUs (AMD EPYC), summing to 2.1 h.", "phonopy, phonon spectrum and thermal properties from given force constants (18 atoms): 2 s on 4 vCPUs (AMD EPYC).", "phonopy, phonon density of states from given force constants (18 atoms): 2 s on 4 vCPUs (AMD EPYC).", "phonopy, phonon dispersion from given force constants (18 atoms): 2 s on 4 vCPUs (AMD EPYC).", "Together these used 33 vCPU-hours."]}}